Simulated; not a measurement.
{"formula": "Sr2Ni3PtSn4", "space_group": "P-4m2", "property": "optical response and colour of a metal", "method": {"name": "r²SCAN", "program": "dft", "known_error": "In our tests on 21 metals, its reflectance near 633 nm missed the measured one by 4 percentage points in the median, but by 19 to 28 in copper, TiN and AuAl₂, and in an earlier test by 38 in VN."}, "notes": ["The spectrum is that of independent particles, without local fields or spin–orbit coupling. The free electrons' damping isn't calculated, but taken as 0.1 eV. The transitions between bands are smeared by 0.1 eV, and their lifetimes, which would smooth peaks and dips, are left out.", "A reflectance is a flat surface's at normal incidence, and the colour is that of its mirror reflection in daylight. They and ε are means over polarisations. The film is free-standing and has that mean ε, and the sunlight is AM1.5G. The sphere is far smaller than the wavelength, and a value for a range is a mean over photon energy.", "The lowest plasmon is taken as the first energy at which ε₁ rises through zero with an ε₂ under 2, or under 5 if that zero is sharp. The strongest peak of energy loss can lie far higher. Over 8 eV ε₁ often grazes zero, so the plasmon can be many eV wide, and another zero could have counted. Its energy hasn't been tested against measurement."], "values": {"unscreened_plasma_energy_of_free_electrons_eV": 4.5, "least_unscreened_plasma_energy_over_polarisations_eV": 3.19, "polarisation_of_plasmon_and_onset": "across c", "lowest_plasmon_eV": 12.86, "interband_onset_eV": null, "reflectance_percent": {"450 nm": 43, "550 nm": 51, "633 nm": 58, "650 nm": 59}, "permittivity_at_633_nm": {"ε1": -5.6, "ε2": 10}, "interband_ε2": {"0.5 eV": 85, "0.75 eV": 52, "1 eV": 28, "1.25 eV": 19, "1.5 eV": 16, "2 eV": 10, "3 eV": 7.4, "5 eV": 6.9}, "plasmonic_quality_−ε1/ε2_at_633_nm": 0.54, "colour_CIELAB": {"L*": 77, "a*": 2, "b*": 9, "C*": 9}, "sunlight_absorbed_by_an_opaque_piece_percent": 38, "daylight_through_a_10_nm_film_percent": 40, "width_of_hyperbolic_range_eV": 0.0, "absorption_of_a_small_sphere_in_water_um2_per_um3": {"400 to 700 nm": 28, "700 to 1350 nm": 6.1}, "mean_interband_ε2_from_800_to_2500_nm": 38}, "structure": {"cell": {"a": 4.516, "c": 10.445}, "sites": [["Sr", "2g", 0, 0.5, 0.2455], ["Ni", "1a", 0, 0, 0], ["Ni", "2g", 0, 0.5, 0.6235], ["Pt", "1b", 0.5, 0.5, 0], ["Sn", "1c", 0.5, 0.5, 0.5], ["Sn", "1d", 0, 0, 0.5], ["Sn", "2g", 0, 0.5, 0.8701]], "relaxed_in": "r²SCAN", "starting_structure": "a calculated one from the Alexandria database"}, "ground_state": {"method": "r²SCAN", "program": "dft", "energy_above_hull_meV_per_atom": 42, "magnetic_order": "none"}, "notes_on_the_results": {"notes": ["The free electrons' plasma energy is 4.50 eV (5.0 across c and 3.2 along c). The plasmon is given for light polarised across c, where the crystal conducts best. That polarisation's ε₁ first rises through zero at 3.30 eV, but with an ε₂ of 7.0 that is too damped to count as a plasmon. The lowest zero that is sharp, or has little loss, is the plasmon at 12.86 eV.", "Up to 8 eV, the mean ε₂ of the transitions between bands has a local peak of 8.5 at 3.9 eV. For light polarised across c, the ε₂ of the transitions between bands is already over 1 at 0.3 eV, the lowest energy that is looked at, so no onset is given. A clear window, in which it stays under 1 just above the plasmon, is looked for only where the plasmon lies under 5 eV.", "At 633 nm, depending on the polarisation, it reflects 55% across c and 64% along c, a contrast of 9 points.", "Between 0.5 and 5 eV, a small sphere of it in water absorbs with its most prominent peak at 3.20 eV, where its cross-section for each volume is 39 μm² per μm³ and ε is −0.86 + 7.3i for the polarisation that absorbs most. By 5 eV that cross-section has risen further, to 65. The sphere's plasmon needs ε₁ near −3.5 and a small ε₂.", "From 3.94 eV to 5.01 eV, ε₁ is negative for one polarisation and positive for another, and that is the widest of several such stretches. But to count as hyperbolic it has to be larger in size than ε₂ in both, and no such range is 0.05 eV wide. Within that stretch it comes nearest at 4.10 eV, where ε is −1.4 + 8.1i across c and 1.3 + 7.8i along c."]}, "run_times": {"this_property": ["r²SCAN single point with independent-particle optics (10 atoms, 294 k-points, 147-point k-mesh for the optics, 169 bands, k·p interpolation between the k-points): 1.9 min on 4 vCPUs (AMD EPYC)."]}}